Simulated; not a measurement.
{"formula": "WPd6Al", "space_group": "P4/mmm", "property": "plasma frequency and Fermi velocity", "method": {"name": "r²SCAN", "program": "The DFT code and BoltzTraP2 26.3.1", "known_error": "In our tests on 28 metals, its plasma frequencies missed the measured ones by 13% in the median and were mostly too high, most of all in the magnets Fe and FeSn, at 1.7 and 2.6 times the measured."}, "notes": ["BoltzTraP2 interpolated the bands from 405 irreducible k-points. The sums over the Fermi surface are at 300 K, without spin–orbit coupling. The plasma frequency is Drude's, unscreened. All electrons are taken to have one mean free path λ, which isn't calculated. Correlations that make electrons heavier are left out.", "These are the figures of the magnetic order that is given, and can change much with that order."], "caution": "The crystal's structure or ground state is in some doubt; see the notes after the results.", "structure": {"cell": {"a": 3.881, "c": 7.803}, "sites": [["W", "1a", 0, 0, 0], ["Pd", "1c", 0.5, 0.5, 0], ["Pd", "1d", 0.5, 0.5, 0.5], ["Pd", "4i", 0, 0.5, 0.2461], ["Al", "1b", 0, 0, 0.5]], "relaxed_in": "r²SCAN", "starting_structure": "a calculated one from the Alexandria database"}, "values": {"plasma_frequency_eV": 3.16, "rms_fermi_velocity_1e5_m_per_s": 3.31, "resistivity_times_mean_free_path_1e-16_ohm_m2": 18.4, "lowest_plasma_frequency_eV": 2.54, "highest_plasma_frequency_eV": 3.43, "resistivity_times_mean_free_path_along_best_axis_1e-16_ohm_m2": 15.1, "resistivity_times_mean_free_path_along_worst_axis_1e-16_ohm_m2": 32.6, "spin_polarisation_of_current_percent": 26}, "ground_state": {"method": "r²SCAN", "program": "dft", "energy_above_hull_meV_per_atom": 73, "magnetic_order": "ferromagnetic", "kind_of_order_is_decided_in_this_method": false}, "notes_on_the_results": {"notes": ["The plasma frequency is 3.43 eV in the ab plane and 2.54 along c, with a root mean square of 3.16.", "The resistivity times λ is 15.1 × 10⁻¹⁶ Ω m² in the ab plane and 32.6 along c, with a harmonic mean of 18.4.", "The mean plasma frequency is 2.51 eV for the majority spin and 1.92 eV for the minority spin, which add in squares. In these sums the two spins have 0.34 and 0.17 states per eV and atom, with root-mean-square velocities of 3.23 and 3.46 × 10⁵ m/s. With one relaxation time, the current's spin polarisation is 26%, in favour of the majority spin.", "The remaining notes are on the crystal's structure and ground state.", "The magnetic order is undecided, since the lowest states are too close to rank with confidence. DFT often gives a metal weak moments that the real one lacks, so this one's may not be real.", "The moments vanish in a run with spin–orbit coupling, so the magnetic order that is given may exist only without it."]}, "run_times": {"this_property": ["r²SCAN single point with band energies, 5 runs (8 atoms, 784 k-points, spin-polarised): from 13 s (bands at 405 k-points) to 31 s (bands at 320 k-points) on 16 vCPUs, summing to 1.8 min.", "BoltzTraP2, band interpolation and Boltzmann transport, 3 runs (8 atoms, 9 bands): from 6 s (72 irreducible k-points) to 10 s (405 irreducible k-points) on 4 vCPUs (AMD EPYC), summing to 25 s.", "Together these used 30 vCPU-minutes."]}}